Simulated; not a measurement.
{"material": "amorphous SiO₂/largely crystalline HfO₂ with an oxide layer of 50% Mg and 50% Sr", "family": "dipole layers between amorphous silica and largely crystalline hafnia", "design": {"dopant": "Mg", "codopant": "Sr", "share": 50}, "added_cations_1e14_per_cm2": {"Mg": 3.63, "Sr": 3.63}, "method": "Learned potentials made this structure. NEP89 quenched the two films, and PET-MAD relaxed them, and then, with every mass set to 25 u, melted the middle of the stack at 5000 K, held it at 3200 K for 4.5 ps, cooled it to 1400 K in 9 ps and then to 100 K, and relaxed it. r²SCAN at 500 eV (PAW, Γ point, dipole correction) then relaxed it for up to 12 steps, towards 0.12 eV/Å. Atoms tagged 0 stayed where the potentials put them, and those tagged 2 moved as one body. The undoped stacks' and crystalline oxides' values were calculated beforehand in the DFT code, with the same PAW files. A threshold shift is the vacuum step of a blank, which is the same stack with a layer of HfO₂, less this stack's.", "check_against_measurements": "This method missed its check: for six elements, differences between mean shifts were 0.32 V off, where 0.25 was allowed and predicting no change gives 0.44. That supports a large change's direction, and not its size. The other quantities are unchecked. Measured with Sr alone, in other stacks: the most negative of five caps of unknown dose (Kirsch et al., Applied Physics Letters, 2008), whose shifts were 0.25 to 0.6 V in size (Sivasubramani et al., VLSI Symposium 2007).", "limits": "There is no silicon channel, gate metal or fixed charge, and the layer was put at the interface by hand. The potentials have no explicit long-range electrostatics. PET-MAD's energies favour large dipoles more than r²SCAN's do, so it probably exaggerates differences between layers. The slab's free faces can set its gap. The melt's height is fixed by an assumed volume for each oxide, which the added thickness mostly repeats.", "note": "This is one small glass. Its step scatters from glass to glass by 0.6 to 1.2 V, depending on the layer, so only the mean of many is a prediction. A state's shares are as the DFT code divides it among the atoms, and another division would give other shares.", "zero_of_the_shifts": "The blank only adds HfO₂ to HfO₂, which should shift nothing, yet its vacuum step lies 0.26 ± 0.05 V from that of the stack with no layer, for an unknown cause. So the zero of these shifts is unsure by about that much, and those from the blank were mostly more negative than the measured ones.", "threshold_shift_of_all_cells_V": {"mean": -0.717, "standard_error": 0.08, "cells": 128, "mean_from_the_stack_with_no_layer": -0.452}, "r2SCAN": {"vacuum_step_hafnia_less_silica_eV": -2.574, "slab_gap_eV": 3.071, "highest_filled_state_shares": {"O": 0.95, "Si": 0.04, "Hf": 0.0, "Mg": 0.02, "Sr": 0.0}, "lowest_empty_state_shares": {"O": 0.4, "Si": 0.0, "Hf": 0.59, "Mg": 0.0, "Sr": 0.0}, "threshold_shift_V": 0.99, "largest_force_left_eV_per_angstrom": 0.114, "dopants": {"Mg": {"effective_coordination_number": 3.85, "oxygen_bond_angstrom": 2.008, "share_of_its_oxygens_on_Si": 0.73, "share_of_its_oxygens_on_Hf": 0.47}, "Sr": {"effective_coordination_number": 5.33, "oxygen_bond_angstrom": 2.552, "share_of_its_oxygens_on_Si": 0.88, "share_of_its_oxygens_on_Hf": 0.18}}, "Si_O_Si_bridges": 40, "oxygens_on_one_Si": 17, "O_O_bonds": 0}, "structure_from_the_learned_potentials": {"cell_angstrom": [10.5, 10.5, 29.0], "elements": "O O Si O O O O Si O O O Si O O O Si O Si Si O O O O O O O Si O Si Si O O O Si O O Si O Si O Si O O O O Si O O Si O Si O O O O Si O O Si O O Si Si O O Si Si O Si Si O O O Hf O Hf O Hf Hf Hf Hf Hf O O O O O Hf O O O O O O O Hf O Hf O Hf O Hf O O Hf O Hf O Hf O O O Hf O O O O Hf O O O O O Hf O Hf Hf O O O Hf O Hf O O O O Hf O Hf O O O O Mg Mg Mg O O Sr O O O Sr Sr O Mg Sr O O", "tags": "0111011001111001111101001101100101010000011001100000110001111011000011011112221212222212111212112221222111221211112221221212112112111111222221211111111111111111", "positions_angstrom": [[8.967, 6.445, 8.486], [0.859, 9.855, 12.643], [2.523, 4.247, 11.976], [4.953, 6.788, 10.007], [9.405, 0.626, 8.372], [8.327, 5.903, 12.781], [9.221, 4.818, 10.592], [9.169, 3.607, 6.617], [5.308, 5.463, 5.658], [7.555, 3.075, 16.108], [8.868, 8.559, 13.086], [7.835, 7.406, 12.323], [2.871, 8.439, 12.146], [7.286, 8.563, 8.25], [1.901, 3.538, 7.899], [2.078, 9.855, 11.31], [6.675, 4.369, 11.485], [2.086, 4.384, 9.231], [9.799, 10.383, 9.794], [2.949, 9.341, 9.961], [4.008, 9.13, 7.739], [3.677, 4.627, 9.357], [6.119, 5.39, 8.091], [0.86, 5.498, 9.159], [3.096, 0.661, 11.64], [8.914, 0.997, 15.04], [3.455, 10.267, 8.734], [5.927, 3.314, 13.777], [5.61, 9.714, 16.082], [6.698, 5.622, 6.539], [3.082, 10.198, 5.577], [0.867, 0.077, 10.312], [2.336, 0.606, 7.91], [10.495, 8.705, 13.445], [7.866, 4.524, 6.192], [1.74, 3.573, 13.171], [9.377, 0.523, 6.745], [7.292, 7.122, 6.183], [1.704, 3.716, 6.296], [3.676, 7.601, 5.443], [1.979, 0.696, 6.315], [5.533, 10.009, 11.455], [6.311, 7.568, 12.83], [3.804, 6.419, 7.623], [4.608, 0.813, 9.257], [5.547, 3.467, 12.23], [8.929, 0.48, 10.993], [8.884, 2.026, 6.293], [8.414, 7.812, 9.16], [9.402, 3.874, 8.202], [4.685, 5.792, 8.814], [0.396, 0.261, 6.168], [1.868, 3.536, 10.63], [2.298, 5.844, 11.759], [2.661, 4.949, 5.733], [9.754, 5.168, 9.107], [0.123, 4.007, 5.935], [2.931, 6.735, 14.238], [8.987, 2.272, 16.017], [4.135, 4.249, 12.208], [7.872, 7.556, 10.7], [7.172, 8.71, 6.616], [8.277, 4.488, 11.887], [5.415, 2.042, 11.483], [8.358, 9.813, 6.247], [4.127, 9.036, 6.122], [3.829, 6.07, 6.04], [2.122, 2.226, 5.74], [2.244, 7.072, 12.781], [4.632, 0.714, 10.938], [5.762, 9.239, 5.95], [9.677, 8.795, 9.411], [9.054, 1.858, 17.69], [7.285, 3.281, 18.224], [2.089, 2.074, 17.886], [3.842, 9.414, 22.022], [0.341, 5.533, 23.502], [2.09, 1.578, 23.126], [3.807, 8.488, 18.171], [7.338, 4.17, 22.032], [5.578, 5.891, 19.444], [2.091, 6.83, 23.13], [9.081, 5.58, 21.551], [7.343, 7.978, 23.557], [9.078, 0.329, 21.539], [0.34, 7.976, 23.553], [3.903, 9.703, 19.831], [0.34, 4.167, 22.028], [7.363, 9.679, 19.769], [1.952, 4.564, 17.823], [5.528, 9.927, 17.779], [5.593, 8.3, 21.741], [5.686, 4.594, 17.945], [2.089, 5.579, 21.547], [0.434, 6.977, 19.606], [0.367, 8.442, 18.24], [7.338, 2.725, 23.555], [7.34, 9.416, 22.022], [9.087, 3.054, 21.739], [9.103, 5.832, 19.451], [9.089, 8.3, 21.738], [0.339, 9.415, 22.024], [7.335, 0.283, 23.497], [3.859, 1.738, 19.627], [7.399, 8.36, 18.19], [0.263, 9.664, 19.87], [9.086, 1.579, 23.125], [5.588, 3.053, 21.741], [2.105, 0.677, 19.41], [5.592, 5.582, 21.549], [2.056, 7.387, 17.412], [7.374, 6.95, 19.674], [0.336, 3.192, 18.17], [7.368, 1.733, 19.618], [3.842, 0.28, 23.495], [2.092, 3.05, 21.736], [0.34, 2.723, 23.548], [9.077, 0.551, 19.389], [5.587, 0.33, 21.537], [3.841, 7.974, 23.553], [7.316, 4.474, 19.93], [2.09, 8.3, 21.738], [9.073, 4.415, 18.066], [5.592, 6.829, 23.135], [2.046, 9.765, 17.965], [3.849, 3.247, 18.026], [5.588, 1.576, 23.125], [0.38, 4.438, 19.892], [3.806, 4.471, 19.808], [0.332, 0.282, 23.495], [5.568, 0.696, 19.417], [7.068, 8.893, 16.085], [2.088, 5.771, 19.42], [9.204, 9.732, 17.764], [5.693, 0.504, 15.178], [0.269, 1.703, 19.604], [7.337, 5.533, 23.513], [9.089, 6.83, 23.134], [3.837, 2.722, 23.555], [3.84, 4.166, 22.029], [2.087, 0.327, 21.542], [5.587, 2.065, 17.808], [3.84, 5.532, 23.504], [3.713, 6.991, 19.541], [2.337, 8.171, 15.53], [5.638, 2.444, 15.528], [8.937, 9.7, 15.752], [0.198, 8.903, 15.072], [9.124, 7.259, 17.861], [1.896, 4.417, 15.322], [0.658, 7.28, 13.07], [10.391, 3.117, 16.05], [8.746, 3.15, 12.599], [5.498, 5.805, 14.361], [0.25, 1.955, 12.035], [5.599, 7.375, 17.961], [4.999, 8.158, 11.272], [7.368, 0.794, 12.776], [4.203, 8.815, 16.011], [4.017, 3.526, 16.057]]}, "structure_after_r2SCAN": {"cell_angstrom": [10.5, 10.5, 29.0], "elements": "O O Si O O O O Si O O O Si O O O Si O Si Si O O O O O O O Si O Si Si O O O Si O O Si O Si O Si O O O O Si O O Si O Si O O O O Si O O Si O O Si Si O O Si Si O Si Si O O O Hf O Hf O Hf Hf Hf Hf Hf O O O O O Hf O O O O O O O Hf O Hf O Hf O Hf O O Hf O Hf O Hf O O O Hf O O O O Hf O O O O O Hf O Hf Hf O O O Hf O Hf O O O O Hf O Hf O O O O Mg Mg Mg O O Sr O O O Sr Sr O Mg Sr O O", "tags": "0111011001111001111101001101100101010000011001100000110001111011000011011112221212222212111212112221222111221211112221221212112112111111222221211111111111111111", "positions_angstrom": [[8.967, 6.445, 8.486], [0.826, 9.855, 12.62], [2.542, 4.215, 11.883], [4.94, 6.786, 10.013], [9.405, 0.626, 8.372], [8.298, 5.921, 12.756], [9.292, 4.836, 10.611], [9.169, 3.607, 6.617], [5.308, 5.463, 5.658], [7.477, 3.211, 15.719], [8.804, 8.578, 13.104], [7.768, 7.409, 12.312], [2.786, 8.45, 12.088], [7.286, 8.563, 8.25], [1.901, 3.538, 7.899], [2.051, 9.872, 11.268], [6.744, 4.355, 11.28], [2.08, 4.393, 9.209], [9.794, 10.384, 9.777], [2.931, 9.348, 9.945], [4.008, 9.13, 7.739], [3.668, 4.633, 9.344], [6.119, 5.39, 8.091], [0.86, 5.498, 9.159], [3.061, 0.669, 11.634], [8.89, 1.105, 14.71], [3.455, 10.267, 8.734], [5.925, 3.518, 13.596], [5.503, 9.884, 15.674], [6.698, 5.622, 6.539], [3.082, 10.198, 5.577], [0.853, 0.093, 10.298], [2.336, 0.606, 7.91], [10.44, 8.711, 13.37], [7.866, 4.524, 6.192], [1.863, 3.474, 13.098], [9.377, 0.523, 6.745], [7.292, 7.122, 6.183], [1.704, 3.716, 6.296], [3.676, 7.601, 5.443], [1.979, 0.696, 6.315], [5.501, 10.056, 11.461], [6.251, 7.561, 12.815], [3.804, 6.419, 7.623], [4.608, 0.813, 9.257], [5.544, 3.592, 12.052], [8.933, 0.487, 10.977], [8.884, 2.026, 6.293], [8.414, 7.812, 9.16], [9.402, 3.874, 8.202], [4.685, 5.792, 8.814], [0.396, 0.261, 6.168], [1.864, 3.493, 10.572], [2.16, 5.796, 11.708], [2.661, 4.949, 5.733], [9.754, 5.168, 9.107], [0.123, 4.007, 5.935], [2.866, 6.785, 14.108], [8.914, 2.436, 15.608], [4.145, 4.386, 12.03], [7.843, 7.58, 10.696], [7.172, 8.71, 6.616], [8.286, 4.523, 11.851], [5.339, 2.113, 11.427], [8.358, 9.813, 6.247], [4.127, 9.036, 6.122], [3.829, 6.07, 6.04], [2.122, 2.226, 5.74], [2.168, 7.072, 12.656], [4.591, 0.749, 10.929], [5.762, 9.239, 5.95], [9.677, 8.79, 9.43], [8.985, 2.065, 17.294], [7.184, 3.505, 17.779], [1.974, 2.285, 17.443], [3.737, 9.672, 21.567], [0.235, 5.791, 23.047], [1.984, 1.836, 22.67], [3.717, 8.704, 17.787], [7.232, 4.428, 21.577], [5.483, 6.112, 18.994], [1.985, 7.088, 22.675], [8.975, 5.838, 21.095], [7.237, 8.236, 23.102], [8.973, 0.588, 21.084], [0.235, 8.234, 23.098], [3.794, 9.959, 19.398], [0.234, 4.425, 21.572], [7.241, 9.925, 19.352], [1.846, 4.774, 17.423], [5.432, 10.145, 17.361], [5.488, 8.558, 21.286], [5.623, 4.85, 17.46], [1.984, 5.837, 21.092], [0.31, 7.234, 19.138], [0.248, 8.672, 17.738], [7.232, 2.983, 23.099], [7.234, 9.674, 21.567], [8.981, 3.312, 21.283], [9.001, 6.072, 18.992], [8.984, 8.558, 21.283], [0.234, 9.673, 21.568], [7.229, 0.541, 23.041], [3.738, 1.977, 19.19], [7.284, 8.587, 17.787], [0.166, 9.898, 19.391], [8.98, 1.838, 22.669], [5.483, 3.312, 21.286], [1.993, 0.893, 18.949], [5.486, 5.84, 21.093], [2.002, 7.543, 17.102], [7.269, 7.19, 19.257], [0.226, 3.402, 17.769], [7.254, 1.973, 19.171], [3.736, 0.538, 23.04], [1.986, 3.309, 21.28], [0.235, 2.981, 23.092], [8.968, 0.773, 18.949], [5.482, 0.589, 21.082], [3.735, 8.233, 23.097], [7.207, 4.714, 19.481], [1.985, 8.558, 21.283], [8.969, 4.64, 17.628], [5.486, 7.087, 22.68], [1.958, 9.975, 17.504], [3.701, 3.491, 17.602], [5.482, 1.834, 22.67], [0.271, 4.699, 19.449], [3.721, 4.725, 19.348], [0.226, 0.541, 23.04], [5.456, 0.945, 18.972], [6.941, 9.054, 15.689], [1.983, 6.062, 18.957], [9.04, 9.943, 17.35], [5.601, 0.677, 14.78], [0.169, 1.936, 19.198], [7.231, 5.791, 23.057], [8.983, 7.089, 22.679], [3.731, 2.981, 23.099], [3.735, 4.425, 21.574], [1.982, 0.586, 21.087], [5.454, 2.303, 17.365], [3.734, 5.791, 23.049], [3.637, 7.239, 19.176], [2.277, 8.363, 15.208], [5.489, 2.579, 15.221], [8.786, 9.79, 15.35], [0.156, 8.923, 15.01], [8.994, 7.474, 17.41], [1.656, 4.722, 14.985], [0.579, 7.276, 13.002], [10.292, 3.306, 15.653], [8.761, 3.213, 12.611], [5.32, 5.824, 14.44], [0.242, 1.954, 12.043], [5.489, 7.587, 17.535], [5.025, 8.181, 11.248], [7.308, 0.929, 12.611], [4.101, 9.006, 15.631], [3.901, 3.824, 15.667]]}, "run_times": ["melt and quench of 2 cells with the learned potential PET-MAD, 64 runs (160 atoms): 1,977 to 6,755 s each on 4 vCPUs (AMD EPYC, Intel Xeon).", "r²SCAN relaxation, 128 runs (160 atoms): 87 to 1,146 s each on 16 vCPUs (AMD EPYC, Intel Xeon).", "HSE06 single point, 4 runs (160 atoms): 406 to 487 s each on 16 vCPUs (AMD EPYC)."]}